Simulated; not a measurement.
{"formula": "HfTiNb", "space_group": "C2/m", "property": "Bader charges", "method": {"name": "r²SCAN, with Bader's analysis of the density", "program": "our DFT code", "known_error": "In our tests on over 100 crystals, our DFT code's and VASP's mean charges of an element differed by 0.01 e in the median, and by about 0.3 e at most, in perchlorates, where our DFT code's match a calculation with all the electrons."}, "notes": ["A Bader charge is not an oxidation state: in a salt it's usually smaller, and in an alloy it also counts how the atoms share the space.", "Our own script averages the atoms' charges, and gives any maximum of the density on a bond between two like atoms of a non-metal or metalloid to those atoms.", "Electrons between the atoms, as in an electride, count as an atom's unless the density has a maximum there.", "The values leave out spin–orbit coupling."], "structure": {"cell": {"a": 10.082, "b": 4.706, "c": 5.932, "beta": 124.72}, "sites": [["Hf", "4i", 0.1709, 0, 0.2619], ["Ti", "4i", 0.4667, 0, 0.2209], ["Nb", "4i", 0.1422, 0, 0.7426]], "relaxed_in": "r²SCAN", "starting_structure": "a calculated one from the Alexandria database"}, "values": {"mean_charges_e": {"Hf": 0.56, "Ti": 0.64, "Nb": -1.19}, "mean_basin_volumes_Å3": {"Hf": 19.3, "Ti": 14.2, "Nb": 24.3}}, "ground_state": {"method": "r²SCAN", "program": "our DFT code", "energy_above_hull_meV_per_atom": 69, "magnetic_order": "none"}, "run_times": {"this_property": ["Our DFT code, r²SCAN single point with Bader charges (6 atoms, 864 k-points): 68 s on 4 vCPUs (Intel Xeon)."]}}